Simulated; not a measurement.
{"molecule": "MoCpCl(CO)3", "what": "The cross section and rate for the ionisation of tricarbonylchloro(cyclopentadienyl)molybdenum by electrons, with its polarisability, in the gas", "formula": "C8H5ClMoO3", "ligands": {"Cp": "cyclopentadienyl", "CO": "carbonyl"}, "about": "Each species is calculated as one molecule in vacuum, in its lowest form found. Molecules are chosen to fill series, and some have never been made.", "series": ["The ions of MoCp(CO)3X, in the gas", "The ions of MoCpCl(CO)ₙ, in the gas"], "method": {"structure": "The lowest form found of the neutral, a singlet, from starts that the learned potential OrbMol-v2 proposed. It was relaxed in ωB97X-D3(BJ), in PySCF.", "cross_section": "The binary-encounter-Bethe (BEB) model of Kim and Rudd (Phys. Rev. A 50, 3954), a formula with no fitted constant, on the binding and kinetic energies of Hartree–Fock orbitals from PySCF 2.15.1. Those are in def2-TZVP. The level with the largest share (95%) of the orbital that ωB97X-D3(BJ)'s ion lacks is moved to ωB97M-V's vertical ionisation energy, as is any that lies above that, and the others keep Hartree–Fock's energies, which are often too deep. The rates depend strongly on those levels, so they're rougher than the peak. It's the total over all the ions that a collision gives, but leaves out excitation followed by autoionisation. Orbitals of like energies are listed together. Atoms beyond Ne have that basis uncontracted, and SBKJC core potentials, after Huo and Kim (Chem. Phys. Lett. 319, 576). Ionisation from those cores is left out.", "on_G₀W₀'s_levels": "The same sum, on ωB97X-D3(BJ)'s orbitals in that basis, with their binding energies from PySCF's G₀W₀ (density-fitted, by analytic continuation), and with no level moved. Each estimates a band of the photoelectron spectrum, without spin–orbit coupling, though beyond about 20 eV a real band often breaks up into satellites. Levels that DFT puts deeper than 40 eV only keep DFT's energies, and are marked so. A level's make-up is Löwdin's, in the free atoms' orbitals.", "dipole_and_polarisability": "ωB97M-V without its VV10 term, in PySCF, with all electrons in x2c-TZVPPall and diffuse functions. The polarisability is the electronic part alone, from the dipole in small static fields."}, "checks_against_measurements": ["On 1 measured peak cross section of a transition metal's compound, BEB on Hartree–Fock's levels is off by 0.30 Å² (2.0%), but that is too few to judge. BEB on G₀W₀'s levels is off by 9.7%.", "The rates, and the cross sections away from the peak, aren't checked.", "On 23 measured first photoelectron bands of transition metals' compounds (mostly closed shells), G₀W₀ is off by a mean of 0.25 eV (2.6%) and at most 0.7 eV, which passes the limit of 5% that was set beforehand. Their deeper levels aren't checked.", "On 16 measured polarisabilities (of hydrides, halides, three metallocenes and OsO4), ωB97M-V is off by a mean of 0.31 Å³ (3.6%), which passes the limit of 6% that was set beforehand, as do its trends. It had no case like this one, so this counts as unchecked."], "vertical_ionisation_energy_eV": {"ωB97M-V": 7.9, "PBE0-D3(BJ)": 7.93, "r²SCAN-D4": 7.92, "B2GP-PLYP-D3(BJ)": 8.01}, "Hartree–Fock_orbitals_[binding_eV,kinetic_eV,electrons]": [[8.8, 43.3, 2, "moved to the ionisation energy"], [9.1, 42.7, 2], [10.5, 32.5, 4], [11.5, 28.9, 2], [11.6, 25.8, 2], [11.9, 27.1, 2], [15.1, 31.4, 2], [15.4, 36.7, 4], [16.1, 35.6, 4], [16.8, 52.0, 2], [17.3, 53.6, 4], [17.6, 50.7, 6], [17.9, 49.9, 2], [18.3, 48.8, 2], [19.0, 48.8, 2], [20.4, 26.5, 2], [21.3, 36.8, 4], [22.0, 69.0, 4], [22.6, 63.1, 2], [27.3, 22.4, 2], [27.4, 34.0, 2], [27.4, 41.4, 2], [33.0, 38.8, 2], [41.2, 77.6, 6], [51.2, 49.3, 6], [82.4, 32.7, 2], [308.1, 436.0, 16], [562.3, 794.4, 6]], "BEB_cross_section_Å²": {"8 eV": 0.0186, "10 eV": 0.523, "12 eV": 1.61, "15 eV": 4.02, "20 eV": 8.53, "30 eV": 16.4, "50 eV": 23.4, "70 eV": 25.3, "100 eV": 25.2, "200 eV": 20.6, "500 eV": 12.4, "1000 eV": 7.58}, "its_peak": {"eV": 80, "Å²": 25.5}, "BEB_rate_coefficient_for_Maxwellian_electrons_m³_per_s": {"kT = 2 eV": {"value": 8.7e-16, "with_the_methods'_highest_and_lowest_ionisation_energies": [8.4e-16, 8.7e-16]}, "kT = 3 eV": {"value": 5.8e-15, "with_the_methods'_highest_and_lowest_ionisation_energies": [5.7e-15, 5.8e-15]}, "kT = 5 eV": {"value": 3.4e-14, "with_the_methods'_highest_and_lowest_ionisation_energies": [3.3e-14, 3.4e-14]}, "kT = 10 eV": {"value": 1.7e-13, "with_the_methods'_highest_and_lowest_ionisation_energies": [1.7e-13, 1.7e-13]}}, "on_G₀W₀'s_levels": {"G₀W₀_levels_[binding_eV,kinetic_eV,electrons,make-up]": [[7.9, 45.1, 2, "50% Mo 4d"], [8.1, 43.2, 2, "49% Mo 4d, 30% Cl 3p"], [9.8, 31.6, 2, "54% Cl 3p, 25% C 2p"], [10.1, 34.3, 2, "41% C 2p, 31% Cl 3p"], [10.5, 30.6, 2, "44% C 2p, 35% Cl 3p"], [10.8, 27.3, 2, "54% Cl 3p, 34% C 2p"], [11.1, 31.9, 2, "48% Cl 3p, 24% Mo 4d"], [13.8, 36.4, 4, "76% C 2p"], [14.1, 37.4, 2, "77% C 2p"], [14.5, 40.2, 4, "58% C 2p"], [14.8, 47.8, 2, "36% C 2p, 27% O 2p"], [15.1, 52.1, 2, "46% O 2p, 28% C 2p"], [15.7, 51.7, 10, "57% O 2p, 31% C 2p"], [16.2, 50.6, 4, "49% O 2p, 33% C 2p"], [18.5, 36.0, 2, "44% C 2p, 23% H 1s"], [18.6, 56.0, 2, "35% O 2p, 21% C 2p"], [18.8, 68.3, 2, "49% O 2p, 20% C 2s"], [18.9, 42.7, 2, "40% C 2p, 24% C 2s"], [19.0, 36.9, 2, "48% C 2p, 26% C 2s"], [19.1, 59.7, 2, "34% O 2p, 27% C 2s"], [22.9, 20.4, 2, "73% Cl 3s"], [23.4, 37.0, 2, "45% C 2s, 25% C 2p"], [23.5, 42.3, 2, "55% C 2s, 29% C 2p"], [27.9, 39.5, 2, "61% C 2s, 24% C 2p"], [34.7, 78.7, 6, "57% O 2s"], [45.7, 49.4, 6, "96% Mo 4p", "DFT's"], [72.7, 33.0, 2, "93% Mo 4s", "DFT's"], [281.8, 435.4, 16, "99% C 1s", "DFT's"], [525.4, 793.7, 6, "100% O 1s", "DFT's"]], "BEB_cross_section_Å²": {"8 eV": 0.0193, "10 eV": 0.772, "12 eV": 2.41, "15 eV": 5.27, "20 eV": 11.3, "30 eV": 20.4, "50 eV": 28.0, "70 eV": 29.9, "100 eV": 29.3, "200 eV": 23.7, "500 eV": 14.1, "1000 eV": 8.6}, "its_peak": {"eV": 76, "Å²": 30.0}, "BEB_rate_coefficient_for_Maxwellian_electrons_m³_per_s": {"kT = 2 eV": 1.2e-15, "kT = 3 eV": 8e-15, "kT = 5 eV": 4.4e-14, "kT = 10 eV": 2.1e-13}, "agreement": "Its first level, at 7.89 eV, is within 1% of ωB97M-V's vertical ionisation energy. Its peak is 17% above that on Hartree–Fock's levels, and its rate at kT = 3 eV is 36% above theirs."}, "in_ωB97M-V": {"dipole_moment_D": 5.19, "mean_polarisability_Å³": 22.2}, "atoms_in_ωB97X-D3(BJ)_Å": "Mo 0.000 0.000 0.000; C -1.475 1.398 1.232; C -0.815 2.173 0.244; C -1.175 1.642 -1.033; C -2.050 0.528 -0.816; C -2.225 0.376 0.595; H -1.357 1.515 2.308; H -0.171 3.031 0.430; H -0.881 2.048 -2.000; H -2.537 -0.066 -1.588; H -2.838 -0.373 1.094; Cl 0.949 -0.306 2.266; C 1.926 0.578 -0.200; O 2.995 0.957 -0.310; C -0.090 -1.997 0.293; O -0.191 -3.118 0.473; C 0.418 -0.676 -1.825; O 0.653 -1.061 -2.878", "run_times": ["ωB97X-D3(BJ) relaxations of a neutral species, with its vibrations, and its single points in four functionals and with spin–orbit coupling, and its ions at that structure, its Hartree–Fock orbitals and its dipole in small fields, in PySCF (18 atoms): 2,826 s on 16 vCPUs (Intel Xeon).", "ωB97X-D3(BJ) single points of a neutral and its cation, with the neutral's Hartree–Fock orbitals and G0W0 levels, in PySCF (18 atoms): 406 s on 16 vCPUs (Intel Xeon)."]}